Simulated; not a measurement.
{"material": "amorphous Si₉₃O₇ at 2.376 g/cm³", "family": "covalent amorphous films", "design": {"base": "Si", "second": "O", "second_percent": 7, "third": null, "third_percent": 0, "fourth": null, "fourth_percent": 0, "packing": 101}, "nominal_atomic_percent": {"O": 7.0, "Si": 93.0}, "method": "One cell of this glass, which learned potentials quenched from the melt and DFT then relaxed. One cell's values scatter about the glass's. Springs hindered gas molecules from forming while it was hot, and where there is Si they also hinder any O from bonding to C or H. The density is an input. So fast a quench leaves far more dangling bonds than a real film has, and the composition may really crystallise or unmix. VASP then calculated the cells in r²SCAN+rVV10 at one k-point, without spin. A learned potential proposes how the ions follow a strain or a field, and directions in which it slides are pinned. That can leave one cell's modulus a fifth too high. The moduli are Voigt's averages, an upper bound. Neighbours are counted within 0.4 Å of the sum of their covalent radii but not across four-membered rings, and their means are over the atoms other than hydrogen. The mean bond length averages each kind of bond's median, and leaves out bonds to hydrogen. The formation energy is from the elements' crystals and molecules, with no correction. The electrons' responses are plain r²SCAN's. The spectrum is of independent electrons on a finer mesh, with the empty bands raised by HSE06's shift. The index is at 633 nm, from ε∞ in a finite field, with that spectrum's dispersion.", "check_against_measurements": {"summary": "Against measurements on deposited films, at their measured densities, this method's mean error, and its root-mean-square error in a change, were: Young's modulus 15% high and 31% (9 cases, and 4 with no value); index 31% high and 76% (10 cases, and 7 with no value); dielectric constant κ 4% low and 23% (13 cases, and 1 with no value). Over amorphous materials of all sorts, they were 1% high and 2% for 50 bond lengths, and 1% high and 13% for 53 coordination numbers. The index did no better than predicting no change. No formation energy or thermal conductivity was compared.", "properties": {"Young's modulus": {"bar": "missed, with an error in a change of 31%, against a bar of 22% and 143% for predicting no change", "least_change_taken_as_resolved": "37%"}, "dielectric constant κ": {"bar": "missed, with an error in a change of 23%, against a bar of 15% and 40% for predicting no change", "least_change_taken_as_resolved": "27%"}, "mean bond length": {"bar": "missed, with an error in a change of 2.7% among films, against a bar of 2% and 22% for predicting no change", "least_change_taken_as_resolved": "4%"}, "mean coordination number": {"bar": "missed, with an error in a change of 13% (15% among films), against a bar of 10% and 69% for predicting no change", "least_change_taken_as_resolved": "17%"}}, "failed": {"refractive index": "an error in a change of 76%, against a bar of 3.5% and 18% for predicting no change"}}, "atoms_in_the_cell": {"O": 7, "Si": 93}, "density_g_per_cm3": 2.376, "youngs_modulus_gpa": 117.57, "mean_coordination": 3.86, "mean_bond_length_angstrom": 2.303, "formation_energy_ev_per_atom": -0.03, "pressure_gpa": 0.891, "bulk_modulus_gpa": 78.206, "shear_modulus_gpa": 47.049, "hse06_gap_between_levels_at_gamma_ev": 0.476, "failures": ["It gave no response to a field. Its ε∞ was very uneven or far too large, as a level in the gap can make it, and is left out."], "structure_from_the_learned_potential": {"cubic_cell_side_angstrom": 12.394, "positions_angstrom": {"O": [[2.694, 2.695, 4.954], [4.879, 10.234, 4.218], [4.616, 2.107, 3.258], [3.467, 10.613, 6.455], [6.408, 1.806, 5.172], [6.222, 12.323, 3.359], [4.222, 0.227, 5.041]], "Si": [[11.612, 4.121, 8.25], [7.794, 5.853, 0.277], [7.842, 10.336, 5.48], [11.909, 1.009, 11.957], [11.343, 1.809, 8.394], [4.356, 3.084, 9.33], [6.978, 0.341, 0.318], [9.971, 10.751, 7.804], [0.182, 4.344, 6.153], [5.094, 3.913, 11.357], [9.154, 3.617, 2.25], [6.389, 10.7, 3.702], [12.073, 11.439, 4.274], [11.837, 10.412, 6.4], [1.991, 9.404, 8.989], [6.968, 6.907, 5.017], [1.132, 5.113, 9.191], [8.912, 3.147, 11.183], [11.165, 1.224, 4.538], [6.555, 5.616, 10.69], [3.128, 2.828, 3.371], [11.394, 8.174, 10.159], [11.488, 9.677, 1.0], [1.24, 7.355, 9.878], [2.438, 12.002, 1.575], [6.611, 9.093, 2.003], [1.498, 2.21, 11.75], [8.43, 7.771, 1.356], [5.228, 7.411, 10.015], [1.254, 4.464, 11.423], [8.856, 6.998, 3.592], [9.533, 5.107, 7.975], [1.786, 1.781, 1.735], [8.299, 9.779, 10.545], [7.0, 4.144, 1.689], [3.198, 7.157, 3.53], [10.391, 10.469, 2.897], [11.799, 3.453, 4.199], [3.919, 9.787, 7.801], [3.046, 4.397, 7.964], [0.617, 11.326, 0.107], [1.221, 1.104, 8.067], [1.855, 10.774, 3.47], [3.937, 6.056, 6.6], [8.138, 12.219, 10.631], [6.855, 2.638, 12.347], [6.968, 0.286, 8.618], [8.458, 12.202, 6.882], [9.883, 1.434, 2.619], [5.391, 5.145, 2.974], [7.032, 8.503, 6.743], [10.236, 11.336, 11.733], [6.439, 2.593, 8.363], [9.931, 1.636, 6.48], [12.089, 5.512, 0.425], [2.722, 1.523, 9.878], [3.295, 5.029, 0.032], [5.045, 7.78, 7.719], [0.383, 6.58, 5.455], [9.849, 8.681, 12.001], [5.517, 7.458, 3.255], [9.828, 4.839, 4.059], [8.979, 3.82, 6.048], [9.861, 4.689, 0.27], [6.029, 9.483, 10.703], [8.628, 8.947, 8.365], [9.07, 11.991, 1.435], [5.615, 5.03, 5.308], [2.458, 7.573, 5.647], [3.673, 11.073, 4.934], [5.367, 1.031, 4.211], [11.777, 6.237, 3.397], [7.896, 4.215, 9.386], [3.2, 7.083, 11.273], [6.711, 3.15, 6.102], [11.235, 8.174, 6.229], [9.635, 8.96, 4.584], [12.369, 7.59, 1.582], [3.795, 12.064, 10.703], [11.335, 10.602, 9.709], [2.204, 10.396, 11.075], [10.145, 1.297, 10.407], [5.267, 11.126, 9.18], [1.963, 8.647, 2.284], [3.059, 8.913, 0.258], [0.71, 11.149, 8.192], [5.151, 9.805, 0.395], [10.239, 7.358, 8.228], [3.05, 5.006, 2.429], [1.995, 2.913, 6.453], [4.658, 12.035, 0.477], [0.529, 4.351, 2.331], [11.872, 2.115, 1.615]]}}, "structure_relaxed_by_dft": {"cubic_cell_side_angstrom": 12.394, "positions_angstrom": {"O": [[2.702, 2.709, 4.936], [4.896, 10.242, 4.228], [4.569, 2.089, 3.193], [3.462, 10.65, 6.446], [6.391, 1.802, 5.12], [6.188, 12.318, 3.303], [4.209, 0.238, 5.006]], "Si": [[11.571, 4.102, 8.273], [7.841, 5.837, 0.245], [7.857, 10.327, 5.453], [11.819, 0.993, 12.011], [11.333, 1.792, 8.401], [4.331, 3.086, 9.375], [6.941, 0.327, 0.326], [9.954, 10.719, 7.777], [0.177, 4.35, 6.187], [5.105, 3.913, 11.38], [9.19, 3.595, 2.248], [6.394, 10.704, 3.679], [12.074, 11.461, 4.25], [11.84, 10.44, 6.393], [1.993, 9.385, 8.944], [7.053, 6.87, 5.063], [1.109, 5.092, 9.189], [8.875, 3.134, 11.17], [11.224, 1.274, 4.478], [6.571, 5.616, 10.678], [3.108, 2.873, 3.335], [11.396, 8.141, 10.14], [11.543, 9.653, 0.971], [1.246, 7.341, 9.839], [2.378, 12.12, 1.564], [6.647, 9.091, 1.988], [1.397, 2.246, 11.769], [8.475, 7.742, 1.356], [5.227, 7.397, 9.991], [1.236, 4.499, 11.438], [8.91, 6.94, 3.598], [9.496, 5.081, 7.937], [1.605, 1.882, 1.761], [8.297, 9.749, 10.575], [7.056, 4.171, 1.7], [3.27, 7.223, 3.529], [10.419, 10.432, 2.868], [11.866, 3.529, 4.159], [3.912, 9.766, 7.758], [3.037, 4.385, 7.978], [0.62, 11.323, 0.057], [1.224, 1.115, 8.071], [1.854, 10.799, 3.43], [3.96, 6.01, 6.593], [8.095, 12.192, 10.636], [6.852, 2.64, 12.386], [6.968, 0.262, 8.592], [8.483, 12.207, 6.843], [9.671, 1.382, 2.753], [5.474, 5.176, 2.986], [7.036, 8.501, 6.74], [10.259, 11.373, 11.682], [6.387, 2.56, 8.372], [9.977, 1.645, 6.449], [12.093, 5.451, 0.493], [2.671, 1.531, 9.936], [3.306, 5.013, 0.053], [5.046, 7.755, 7.691], [0.4, 6.622, 5.606], [9.893, 8.642, 11.999], [5.603, 7.483, 3.321], [9.864, 4.785, 4.075], [8.945, 3.784, 6.017], [9.896, 4.633, 0.25], [6.011, 9.477, 10.703], [8.597, 8.945, 8.376], [9.03, 11.96, 1.51], [5.652, 5.016, 5.325], [2.505, 7.575, 5.678], [3.666, 11.081, 4.91], [5.344, 1.038, 4.159], [11.96, 6.359, 3.487], [7.868, 4.189, 9.356], [3.196, 7.052, 11.253], [6.691, 3.106, 6.108], [11.234, 8.196, 6.291], [9.655, 8.934, 4.578], [0.018, 7.572, 1.595], [3.783, 12.057, 10.682], [11.331, 10.543, 9.671], [2.204, 10.373, 11.035], [10.102, 1.281, 10.39], [5.247, 11.101, 9.16], [1.991, 8.671, 2.276], [3.058, 8.896, 0.238], [0.715, 11.164, 8.191], [5.144, 9.8, 0.406], [10.194, 7.334, 8.236], [3.168, 5.068, 2.45], [2.003, 2.93, 6.431], [4.622, 12.041, 0.468], [0.695, 4.62, 2.479], [11.638, 2.087, 1.644]]}}, "run_times": ["melt and quenches on learned NEPs in LAMMPS, and an anneal on PET-MAD-S 1.6, 6 runs (100 atoms): 2,596 to 4,026 s each on 4 vCPUs (AMD EPYC).", "r²SCAN+rVV10 relaxation in VASP, 6 runs (100 atoms): 386 to 3,046 s each on 16 vCPUs (AMD EPYC, Intel Xeon).", "r²SCAN response to a field in VASP, 4 runs (100 atoms): 1,372 to 2,718 s each on 16 vCPUs (AMD EPYC).", "r²SCAN+rVV10 force constants in VASP, 4 runs (100 atoms): 910 to 1,575 s each on 16 vCPUs (AMD EPYC).", "r²SCAN+rVV10 elastic constants in VASP, 6 runs (100 atoms): 1,148 to 1,793 s each on 16 vCPUs (AMD EPYC, Intel Xeon).", "HSE06 levels in VASP, 4 runs (100 atoms): 149 to 424 s each on 16 vCPUs (AMD EPYC).", "r²SCAN optical spectrum in VASP, 4 runs (100 atoms): 818 to 1,618 s each on 16 vCPUs (AMD EPYC, Intel Xeon)."]}